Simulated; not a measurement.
{"formula": "Eu5(PO4)3Cl", "space_group": "P6_3/m", "property": "Mössbauer parameters", "of": {"nucleus": "151Eu"}, "method": {"name": "r²SCAN", "program": "dft", "known_error": "In our tests its isomer shifts missed 26 measured ones by 1.3 mm/s on average, of a range of 14."}, "notes": ["The parameters are for atoms at rest. Velocities are for the γ ray of 21.54 keV. The coupling is eQVzz, for the ground level's tabulated quadrupole moment Q of +903 mb (Stone, IAEA, INDC(NDS)-0833, 2021). A site's number counts its element's sites in the structure's order.", "The isomer shift is against EuF₃, from the density at the nucleus by a straight line that is fitted to the measured shifts of 26 sites. It spreads the shifts of Eu(II) about half as widely again as they are measured. For Eu(III) it has held only in oxides and a fluoride. Beside Cl and Br, r²SCAN left that ion partly divalent, and its shift 4 mm/s too low. We haven't compared this nucleus's calculated couplings with measured ones.", "Spin–orbit coupling is left out, which can move the gradients at and beside Eu. In our tests it moved some heavy elements' by next to nothing, and Bi's in Bi₂Se₃ by over half.", "The gradients are those of the magnetic state, whose order, uneven filling of the orbitals or slight distortion can give a site a gradient or an asymmetry that the structure's symmetry forbids.", "The line was fitted to shifts from −13.6 to +0.8 mm/s, so one outside that range may be further off.", "The remaining notes are on the crystal's structure and ground state.", "r²SCAN can make the volume of a compound of divalent Eu 5% too small.", "r²SCAN puts europium's filled 4f states too high, so the real gap may be much wider than r²SCAN's.", "r²SCAN can choose the wrong magnetic order, or give one to a crystal that really has none."], "structure": {"cell": {"a": 9.867, "c": 7.157}, "sites": [["Eu", "4f", "1/3", "2/3", 0.0021], ["Eu", "6h", 0.0085, 0.2548, 0.25], ["P", "6h", 0.4079, 0.3721, 0.25], ["O", "6h", 0.1436, 0.6646, 0.25], ["O", "6h", 0.5303, 0.1194, 0.25], ["O", "12i", 0.0921, 0.3586, 0.5754], ["Cl", "2b", 0, 0, 0]], "relaxed_in": "r²SCAN", "starting_structure": "a calculated one from the Materials Project"}, "values": {"sites": {"Eu1": {"isomer_shift_mm_per_s": -14.3, "quadrupole_coupling_mm_per_s": -5.27, "Vzz_1e21_V_per_m2": -4.2, "asymmetry": 0, "Vzz_axis": "along c"}, "Eu2": {"isomer_shift_mm_per_s": -14.3, "quadrupole_coupling_mm_per_s": -16.4, "Vzz_1e21_V_per_m2": -13.0, "asymmetry": 0.37, "Vzz_axis": "along c"}}, "mean_isomer_shift_mm_per_s": -14.3}, "ground_state": {"method": "r²SCAN", "program": "dft", "energy_above_hull_meV_per_atom": 0, "magnetic_order": "ferromagnetic"}, "notes_on_the_results": {"notes": ["No hyperfine field is given, since in our tests at Eu and Gd its contact part was 3 to 8 times the whole measured field."]}, "run_times": {"this_property": ["r²SCAN single point with electric field gradients (42 atoms, 96 k-points, spin-polarised): 1.8 min on 16 vCPUs (AMD EPYC)."]}}